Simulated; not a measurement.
{"formula": "Sr3LaNi2O8", "space_group": "Amm2", "property": "band gap", "method": {"name": "HSE06, without phonons or spin–orbit coupling", "program": "dft", "known_error": "In our tests HSE06 and r²SCAN disagreed on which magnets are half-metals, as on Co₂MnSi and Co₂FeSi, and we have no test of one spin's gap against measurement."}, "notes": ["HSE06 exaggerates a metal's splitting of the spins, and can make a half-metal of one that really has no such gap, or no moments.", "The calculation keeps the crystal's symmetry, so it could miss a gap that needs orbitals or charges to order, or atoms to pair.", "The remaining notes are on the crystal's structure and ground state.", "r²SCAN+U can choose the wrong magnetic order, or give one to a crystal that really has none."], "caution": "The crystal's structure or ground state is in some doubt; see the notes after the results.", "values": {"band_gap_eV": 0.0, "gap_of_one_spin_eV": 2.91, "sizes_of_the_largest_moments_within_atomic_spheres_μB": {"Ni": 0.9, "O": 0.11}}, "structure": {"cell": {"a": 5.41, "b": 5.415, "c": 12.275}, "sites": [["Sr", "2a", 0, 0, 0], ["Sr", "2a", 0, 0, 0.2802], ["Sr", "2b", 0.5, 0, 0.4964], ["La", "2b", 0.5, 0, 0.7773], ["Ni", "2a", 0, 0, 0.6367], ["Ni", "2b", 0.5, 0, 0.1359], ["O", "2a", 0, 0, 0.4815], ["O", "2a", 0, 0, 0.797], ["O", "2b", 0.5, 0, 0.2946], ["O", "2b", 0.5, 0, 0.9748], ["O", "8f", 0.2544, 0.2455, 0.6414]], "relaxed_in": "r²SCAN+U (U = 2.4 eV on Ni)", "starting_structure": "a calculated one from the Materials Project"}, "ground_state": {"method": "r²SCAN+U", "program": "dft", "energy_above_hull_meV_per_atom": 0, "band_gap_eV": 0.0, "magnetic_order": "ferromagnetic", "kind_of_order_is_decided_in_this_method": false}, "notes_on_the_results": {"notes": ["It is a half-metal in HSE06: the minority spin has a gap of 2.91 eV, with the Fermi level about 1.1 eV above the gap's lower edge.", "In r²SCAN+U it is a half-metal too.", "The remaining notes are on the crystal's structure and ground state.", "The magnetic order is undecided, since the lowest states are too close to rank with confidence.", "The crystal comes out as a metal with its U, which suits insulators: a U favours moments, and an order of charges or orbitals that would open a gap can be missed."]}, "run_times": {"this_property": ["HSE06 single point with band energies, 2 runs (14 atoms, 90 k-points, bands at 9 k-points, spin-polarised): 6.6 to 10 min each on 16 vCPUs.", "PBEsol+U single point, 6 runs (14 atoms, 3×3×3 k-mesh, spin-polarised): 12 to 19 s each on 4 vCPUs (AMD EPYC), summing to 95 s.", "PBEsol+U search for the lowest filling of the orbitals (14 atoms, 3×3×3 k-mesh, spin-polarised, light settings): 64 s on 4 vCPUs (AMD EPYC).", "Together these used 4.7 vCPU-hours."]}}